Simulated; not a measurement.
{"formula": "BaAg2GeTeS3", "space_group": "P1", "property": "Pockels effect", "method": {"name": "r²SCAN perturbation theory for χ⁽²⁾, the Raman tensors and the Born charges, and r²SCAN+rVV10 finite displacements for the vibrations at Γ, in a clamped cell at 0 K and at low optical frequency", "program": "The DFT code, with our own scripts for combining those by Veithen, Gonze and Ghosez's formula", "known_error": "In our tests on three crystals whose gaps in r²SCAN are under 1.5 eV, CdSe's r was 0.9 times the measured one, GaAs's 1.4 times, and CuCl's had the wrong sign."}, "notes": ["r is in Voigt's notation, with x along a and y in the plane of a and b. Symmetry gives the entries that aren't listed, and all change sign in the inverted crystal.", "Each largest value is over all polarisations of the light and directions of the field. The field's sense, which isn't given, is the one that makes r positive, and its parts' signs follow that.", "A field E changes the refractive index n by −n³rE/2.", "The electrons' and the ions' parts are given for the six largest entries only.", "The values leave out spin–orbit coupling.", "The remaining notes are on the crystal's structure and ground state.", "r²SCAN+rVV10 puts Cu's and Ag's filled d levels too high, so such a compound's gap is typically 0.6 to 1.1 eV too narrow, and can close."], "values": {"largest_r_pm_per_V": 13.9, "largest_n3r_pm_per_V": 223, "largest_n3r_over_the_permittivity_along_the_field_pm_per_V": 13.3, "of_the_largest_r": {"light_polarised": "at θ = 45° from z and φ = −161° from x", "field": "at θ = 16° from z and φ = 148° from x", "electrons_part_pm_per_V": 2.07, "ions_part_pm_per_V": 11.9, "clamped_permittivity_along_the_field": 18.5, "vibrations_that_give_most": [{"frequency_cm-1": 34, "part_pm_per_V": 10.4, "kinetic_energy": "81% on Ag"}]}, "of_the_largest_n3r_over_the_permittivity": {"light_polarised": "at θ = 39° from z and φ = −155° from x", "field": "at θ = 32° from z and φ = −146° from x", "refractive_index": 2.538, "r_pm_per_V": 12.0, "electrons_part_pm_per_V": 2.22, "ions_part_pm_per_V": 9.82, "clamped_permittivity_along_the_field": 14.8, "vibrations_that_give_most": [{"frequency_cm-1": 34, "part_pm_per_V": 8.26, "kinetic_energy": "81% on Ag"}, {"frequency_cm-1": 222, "part_pm_per_V": 1.27, "kinetic_energy": "74% on S, 15% on Ag and 11% on Ge"}]}, "r_pm_per_V": {"r53": -8.11, "r43": -6.16, "r13": 5.29, "r23": -3.4, "r62": -3.38, "r33": 3.19, "r51": 2.98, "r22": 2.94, "r52": -2.75, "r31": -1.58, "r42": -1.45, "r21": -1.36, "r11": 1.23, "r32": -1.03, "r41": 0.94, "r12": 0.92, "r61": 0.41, "r63": -0.31}, "electrons_parts_pm_per_V": {"r53": -0.31, "r43": -1.1, "r13": 1.66, "r23": -1.15, "r62": -0.77, "r33": 1.18}, "ions_parts_pm_per_V": {"r53": -7.8, "r43": -5.06, "r13": 3.63, "r23": -2.26, "r62": -2.61, "r33": 2.01}, "refractive_indices_for_light_polarised": {"at θ = 73° from z and φ = −156° from x": 2.466, "at θ = 70° from z and φ = 107° from x": 2.631, "at θ = 27° from z and φ = −29° from x": 2.725}}, "structure": {"cell": {"a": 6.277, "b": 6.355, "c": 6.509, "alpha": 112.88, "beta": 114.03, "gamma": 98.78}, "sites": [["Ag", "1a", 0, 0, 0], ["Ag", "1a", 0.4074, 0.3532, 0.0298], ["Ba", "1a", 0.2233, 0.6607, 0.5462], ["Ge", "1a", 0.6632, 0.1142, 0.4728], ["Te", "1a", 0.0145, 0.497, 0.9019], ["S", "1a", 0.3162, 0.1445, 0.4726], ["S", "1a", 0.6607, 0.1095, 0.1278], ["S", "1a", 0.7252, 0.79, 0.5029]], "relaxed_in": "r²SCAN+rVV10", "starting_structure": "a calculated one from the Open Quantum Materials Database"}, "ground_state": {"method": "r²SCAN+rVV10", "program": "dft", "energy_above_hull_meV_per_atom": 50, "magnetic_order": "none"}, "notes_on_the_results": {"notes": ["The electrons' response keeps r²SCAN's own gap, which is about 0.8 eV on its k-mesh, though a mesh can miss the band edges. The cell is clamped, as above its acoustic resonances, so the part that a piezoelectric strain adds is left out.", "An assumed error of 0.06 eV/Å² in the force constants could change the largest r by about 1.55 pm/V.", "The product n³r is largest for about the same light and field as r.", "An assumed error of 0.06 eV/Å² in the force constants could change the r in the largest n³r over the permittivity by about 1.25 pm/V."]}, "run_times": {"this_property": ["r²SCAN DFPT Raman tensors and χ⁽²⁾ with their ground state (8 atoms, 4×4×4 k-mesh, 648-point k-mesh for the density and further k-points of its own for the field's response): 32 min on 16 vCPUs (Intel Xeon).", "r²SCAN+rVV10 finite-difference Γ-point phonons with their ground state (8 atoms, 6×6×6 k-mesh): 3.9 min on 16 vCPUs (AMD EPYC).", "r²SCAN DFPT permittivity and Born charges with their ground state (8 atoms, 6×6×6 k-mesh, further k-points of its own for the field's response): 3.3 min on 16 vCPUs (Intel Xeon).", "Together these used 10 vCPU-hours."]}}